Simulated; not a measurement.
{"formula": "PbO2", "space_group": "Pbcn", "property": "quasiparticle band gap", "method": {"name": "G₀W₀ from HSE06, without phonons or spin–orbit coupling", "program": "dft", "known_error": "We have no test from so narrow a gap in HSE06, and in our tests on nine simple compounds of Tl, Pb or Bi, G₀W₀ from r²SCAN was 0.7 eV too wide on average without spin–orbit coupling."}, "notes": ["Those differ slightly, which adds to the error of any difference between the runs, and can by itself fail a check.", "Spin–orbit coupling on Pb can narrow the gap by tenths of an eV or more where its p or d states form a band edge, above all a degenerate one.", "The DFT code gives the quasiparticle levels, and our own scripts extrapolate them in plane waves and k-points and interpolate them onto a denser mesh of k-points.", "Coordinates of k are in the reciprocal axes of the conventional cell."], "caution": "Some of these results are doubtful; see the notes after them.", "values": {"band_gap_eV": 0.37, "gap_type": "direct, or nearly so", "valence_top_at": "Γ", "conduction_bottom_at": "Γ", "least_direct_gap_eV": 0.37, "numerical_error_eV": 0.07, "quasiparticle_weight_at_valence_top": 0.67, "quasiparticle_weight_at_conduction_bottom": 0.71, "gap_between_the_same_states_in_HSE06_eV": 0.2, "gap_between_the_same_states_with_bare_exchange_eV": 5.2, "band_gap_with_spin_orbit_eV": null}, "measured": ["Measured on PbO2 (β, P42/mnm): optical gap 1.7 eV."], "structure": {"cell": {"a": 5.044, "b": 5.949, "c": 5.479}, "sites": [["Pb", "4c", 0, 0.179, 0.25], ["O", "8d", 0.2325, 0.0958, 0.5722]], "relaxed_in": "r²SCAN", "starting_structure": "a measured one from the Crystallography Open Database"}, "ground_state": {"method": "r²SCAN", "program": "dft", "energy_above_hull_meV_per_atom": 0, "band_gap_eV": 0.0, "band_gap_with_spin_orbit_eV": 0.0, "magnetic_order": "none"}, "notes_on_the_results": {"notes": ["Other k-points, in another valley or along a flat band, lie so near an edge in energy that whether the gap is direct is too close to tell. Taken at face value, the valence band is 0.02 eV lower at a point near k = (0, 0, 0.23) than at Γ.", "On 128 k-points, with the screening and the empty bands cut off at 100 eV, G₀W₀'s gap is an unconverged 0.13 eV. Extrapolating the mesh, from 64 and 128 points, changes that by +0.05 eV. Extrapolating the basis, by runs with harder PAW files and cutoffs of up to 260 eV on a coarser mesh, and by a remainder that is fitted to higher cutoffs in small cells, changes it by +0.19 eV. The numerical error is about ±0.07 eV, mostly from the basis.", "A gap as narrow as HSE06's screens too strongly, and one step of GW from it is unreliable.", "The gap with spin–orbit coupling isn't given. The coupling's effect is taken from r²SCAN's band edges, and without a hybrid the crystal has hardly any gap.", "The remaining notes are on the crystal's structure and ground state.", "The ground state's bands, in r²SCAN, touch or overlap only slightly, and that functional can close a real gap."]}, "run_times": {"this_property": ["G₀W₀@HSE06 quasiparticle energies with their ground state (12 atoms, 32 k-points, 425 bands, 100 eV screening cutoff): 14 min on 4 vCPUs (AMD EPYC).", "G₀W₀@HSE06 quasiparticle energies with their ground state, 4 runs (12 atoms): from 24 s (4 k-points, 470 bands, 105 eV screening cutoff) to 62 s (64 k-points, 425 bands, 100 eV screening cutoff) on 16 vCPUs (AMD EPYC), summing to 2.6 min.", "G₀W₀@HSE06 quasiparticle energies with their ground state (12 atoms, 4 k-points, 425 bands, 100 eV screening cutoff): 22 s on 4 vCPUs (AMD EPYC).", "G₀W₀@HSE06 quasiparticle energies with their ground state (12 atoms, 128 k-points, 425 bands, 100 eV screening cutoff): 2.3 min on 60 vCPUs (Intel Xeon).", "r²SCAN single point with band energies, 2 runs (12 atoms, 256 k-points): 14 s (bands at 11 k-points) and 16 s (bands at 18 k-points) on 4 vCPUs (AMD EPYC).", "Together these used 4.0 vCPU-hours."]}}